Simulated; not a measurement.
{"formula": "GdTbCl6", "space_group": "C2", "property": "effective masses", "method": {"name": "r²SCAN+rVV10 without spin–orbit coupling or phonons, as the bare bands' conductivity masses, averaged over each edge's carriers at 300 K", "program": "Our DFT code and BoltzTraP2 26.3.1"}, "notes": ["The layers lie in the ab plane.", "A carrier's mass is the harmonic mean over directions.", "The distance to the next band is the least at one k-point, among the states within 0.1 eV of the edge.", "A density-of-states mass is that of one band with both spins which would hold as many carriers.", "Spin–orbit coupling on its heavy atoms can change the masses markedly.", "Real 4f levels, which are left out, can lie within the gap, and then take the place of a band edge.", "The moments are held in their order, which a real crystal may have lost at 300 K. Another order, even of nearly the same energy, can halve or double a heavy mass.", "Values are capped at 50 mₑ. A heavier mass is only rough, and the interpolation's noise can make it far too light.", "Coordinates of k are in the reciprocal axes of the conventional cell.", "The remaining notes are on the crystal's structure and ground state.", "Tb is calculated as trivalent, with its 4f electrons held in the core, so their moment and levels are left out. Its PAW file is pslibrary's, regenerated with an added f projector that was set by agreement with VASP.", "The gap in r²SCAN+rVV10 is usually too narrow, but the 4f levels that are left out, above all Pr's and Tb's, can really lie inside a wide gap, and make the real one narrower still.", "r²SCAN+rVV10 can choose the wrong magnetic order, or give one to a crystal that really has none."], "caution": "Some of these results are doubtful; see the notes after them.", "structure": {"cell": {"a": 6.936, "b": 11.952, "c": 6.325, "beta": 111.29}, "sites": [["Gd", "2a", 0, 0, 0], ["Tb", "2a", 0, 0.6673, 0], ["Cl", "4c", 0.2194, 0.8324, 0.2553], ["Cl", "4c", 0.2384, 0.6563, 0.754], ["Cl", "4c", 0.2417, 0.0124, 0.7533]], "relaxed_in": "r²SCAN+rVV10", "starting_structure": "a calculated one from the Open Quantum Materials Database"}, "values": {"electron_mass_mₑ": "over 50", "electron_masses_by_direction_mₑ": {"along b": "over 50", "at 7° from a": "over 50", "at 7° from the normal to the ab plane": "over 50"}, "electron_mass_within_layers_mₑ": "over 50", "electron_density_of_states_mass_mₑ": 30, "effective_density_of_conduction_states_at_300_K_per_cm3": 4.1e+21, "conduction_bottom_at": "zone-boundary point k = (0, 1, 0.5)", "distance_to_the_next_conduction_band_of_its_spin_eV": 0.04, "distance_to_the_conduction_bottom_of_the_other_spin_eV": 0.72, "hole_mass_mₑ": 1.7, "hole_masses_by_direction_mₑ": {"at 4° from the normal to the ab plane": 0.83, "along b": 3.7, "at 4° from a": 3.9}, "hole_mass_within_layers_mₑ": 3.8, "hole_density_of_states_mass_mₑ": 1.4, "effective_density_of_valence_states_at_300_K_per_cm3": 4.2e+19, "valence_top_at": "Γ", "distance_to_the_next_valence_band_of_its_spin_eV": 0.21, "distance_to_the_valence_top_of_the_other_spin_eV": 0.13}, "ground_state": {"method": "r²SCAN+rVV10", "program": "our DFT code", "energy_above_hull_meV_per_atom": 58, "magnetic_order_without_the_4f_moments_of_Tb": "ferromagnetic", "kind_of_order_is_decided_in_this_method": false}, "notes_on_the_results": {"notes": ["Electrons, whose edge lies at the zone-boundary point k = (0, 1, 0.5): 630 mₑ along b, 660 at 7° from a and 1500 at 7° from the normal to the ab plane, with a harmonic mean of 790. Within the layers the mass runs from 630 mₑ along b to 670 along a, with a harmonic mean of 650. Their density-of-states mass, that of one band with both spins which would hold as many carriers as all their valleys do, is 29.7 mₑ. At the edge's own wavevector, the next band of its spin lies 0.07 eV higher. Among the states within 0.1 eV of the edge, that vertical distance falls to about 0.04 eV. The other spin's edge lies about 0.72 eV higher.", "HSE06 puts the conduction bottom at zone-boundary point k = (0, 1, 0), so the electrons' masses may differ from these.", "The conduction bottom is probably gadolinium's empty 4f level, as it chiefly was in 161 of the 162 similar crystals with such heavy electrons whose edges we analysed. The electrons' masses then depend strongly on where that level falls, and in one repeat a second code's was nearly three times as heavy.", "The remaining notes are on the crystal's structure and ground state.", "The magnetic order is undecided, since the lowest states are too close to rank with confidence.", "The gap depends on the order: in r²SCAN+rVV10 and on the same k-points, another state, with opposed spins and no net moment, has a gap that is 0.06 eV wider."], "on_the_method": {"known_error": "We have no test on magnets or on bands as narrow as its electrons', whose masses depend strongly on the functional, and whose real carriers often hop as small polarons."}}, "run_times": {"this_property": ["Our DFT code, r²SCAN+rVV10 single point with band energies, 5 runs (8 atoms, 192 k-points, spin-polarised): from 28 s (bands at 116 k-points) to 1.7 min (bands at 320 k-points) on 16 vCPUs (Intel Xeon), summing to 5.1 min.", "BoltzTraP2, band interpolation and Boltzmann transport (8 atoms, 18 bands, 367 irreducible k-points): 12 s on 4 vCPUs (AMD EPYC).", "Together these used 82 vCPU-minutes."]}}